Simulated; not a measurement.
{"formula": "Cs2RbPbBr5", "space_group": "Immm", "property": "band gap", "method": {"name": "HSE06, without phonons or spin–orbit coupling, but for the values that name the coupling", "program": "dft", "known_error": "In our tests on ten halides of Tl or Pb, HSE06 without spin–orbit coupling missed the measured gap by 0.3 eV on average, either way."}, "notes": ["The change that spin–orbit coupling makes to the gap is from HSE06 made self-consistent with it.", "In our tests on five halides of Tl or Pb, HSE06's gap with the coupling was 0.4 to 1.0 eV narrower than the measured one.", "Coordinates of k are in the reciprocal axes of the conventional cell."], "values": {"band_gap_eV": 3.37, "gap_type": "indirect", "valence_top_at": "zone-boundary point k = (0.5, 0.5, 0)", "conduction_bottom_at": "zone-boundary point k = (0.5, 0, 0.5)", "least_direct_gap_eV": 3.46, "least_direct_gap_at": "zone-boundary point k = (0.5, 0.5, 0)", "band_gap_with_spin_orbit_eV": 2.75, "least_direct_gap_with_spin_orbit_eV": 2.85}, "structure": {"cell": {"a": 5.73, "b": 8.047, "c": 17.315}, "sites": [["Cs", "4i", 0, 0, 0.2964], ["Rb", "2b", 0, 0.5, 0.5], ["Pb", "2d", 0.5, 0, 0.5], ["Br", "2c", 0.5, 0.5, 0], ["Br", "8l", 0, 0.2414, 0.1252]], "relaxed_in": "r²SCAN+rVV10", "starting_structure": "a calculated one from the Alexandria database"}, "ground_state": {"method": "r²SCAN+rVV10", "program": "dft", "energy_above_hull_meV_per_atom": 85, "band_gap_eV": 3.01, "band_gap_with_spin_orbit_eV": 2.38, "magnetic_order": "none"}, "run_times": {"this_property": ["HSE06 single point with band energies, 2 runs (9 atoms, bands at 2 k-points): 12 s (9 k-points) and 13 s (16 k-points) on 16 vCPUs (Intel Xeon).", "HSE06+SOC single point with band energies (9 atoms, 9 k-points, bands at 2 k-points): 50 s on 16 vCPUs (Intel Xeon).", "Together these used 20 vCPU-minutes."]}}